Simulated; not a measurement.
{"property": "XPS core-level shifts at a defect", "host": "silicon", "formula": "Si", "space_group": "Fd-3m", "defect": "Ga on a site of Si", "symbol": "Ga_Si(-1)", "charge": -1, "series": ["Core-level shifts of the host's atoms around a guest on a site of Si in silicon"], "method": "Every value is calculated by DFT, and not measured, in the plane-wave PAW program VASP 6.6.1. The cell has 216 sites, on a lattice from r²SCAN in our DFT code, with one mean-value k-point, a cutoff of 410 eV, a finer grid for the density than usual and the PAW files Ga_d_GW and Si_GW. The start is the lowest state of this charge in an earlier search of many sites, shapes and spins, in r²SCAN and HSE06. Its relaxation is in the meta-GGA r²SCAN, as a closed shell. That state's bonds, charges and core levels are used to choose at most three atoms, within 5.5 Å of the defect. On that structure, r²SCAN, the screened hybrid HSE06 and the GGA PBEsol give each one's binding energy as the difference of two total energies (ΔSCF), without and with a whole core hole. Its electron leaves the cell, the valence electrons relax, and the atoms and the other core electrons are held. The hole has no spin, and there is no spin–orbit coupling. Such an energy holds a constant of the PAW file, so only its shift is given, from a reference in the same supercell. Our own code aligns each cell with the perfect one by its far atoms' core levels, and takes out the potential of a charged defect's images, as Kumagai and Oba's point charges (Phys. Rev. B 89, 195205) in the crystal's calculated static permittivity. The warm-ups start from neutral atoms' density, which in a charged cell draws a harmless warning from VASP's mixer (BRMIX).", "definitions": "A positive shift is to a higher binding energy. It's that between two peaks of one sample, with one Fermi level, in the limit of few defects. A defect that moves the Fermi level also moves all the peaks together, which isn't counted. A charged defect's own potential is counted, with no screening by free carriers or by a nearby defect of the other sign. The initial-state part is from the Kohn–Sham core level in the ground state, and the screening part is the rest, which is negative where the electrons screen the hole better than at the reference. The final state is the one that an SCF with a closed shell reached, and there are no satellites, widths or intensities. Few atoms lie beside a dilute defect, so a shift doesn't show that its peak could be seen. A small v is a vacancy.", "lab_check": "This method missed its lab check, whose mark was a mean miss of 25%. On 36 shifts of a host's atom with one or two known bonds changed, r²SCAN's mean miss was 0.63 eV, or 56% of the measured shifts' mean size (59% in HSE06 and 52% in PBEsol). Of the 34 that were measured at 0.3 eV or more, it gave 33 the right sign and 1 almost no shift, but it gave the smaller shift of Si–H in silicon the wrong sign. All are lines of O, C, Si, Ge or As, so no metal's line was checked, and none was measured at a lone defect in a bulk crystal. They are of the same bond at a surface, at an interface or in a film, where its strain, screening and charge differ. Our shift was too large in 13 of the 14 where our defect was charged (mostly O–H), and too small in 15 of the 22 where it was neutral. On 6 shifts between two forms of a guest, mostly in heavily doped or implanted samples, r²SCAN's mean miss was 2.55 eV (89%), with every sign right. Most of that miss is from two shifts in SiO₂ between forms of opposite charge, which it made about 2.5 times too large.", "known_error": "In our tests in r²SCAN, a cell about twice as large moved 35 shifts at 16 charged defects by a mean 0.02 eV (1.5% of their mean size) and at most 0.08, and 12 shifts at 6 neutral ones by a mean 0.04 eV (6%) and at most 0.15, at a deep defect in silicon. A cutoff of 600 eV with harder PAW files for the light elements moved 20 shifts by a mean 0.01 eV (0.7%). Like atoms' core levels in the perfect cells differ by up to 0.04 eV, and mostly by under 0.01, so a shift of under 0.1 eV means little. Searching 61 defects again, with three times the random moves, found a lower state at 7 of their 183 stable charges (4%).", "notes": ["Ga's own line isn't given, as this defect is the reference for Ga's other forms in this crystal.", "With one k-point, atoms that should be alike beside a deep defect in silicon can differ in their places and shifts, and the most shifted of them is the one given. ", "In our tests on a few gas molecules, the frozen core of this PAW file for Si made Si 2p shifts about 10% larger than all-electron ΔSCF's in PySCF with bonds to F or Cl, and about 20% with bonds to O."], "lines": [{"line": "Si 2p", "atom": "Si2", "which": "the Si whose bonds the defect changes most, or one of several such, which is on or near a site of its own, 2.4 Å from the nearest part of the defect", "neighbours_in_r²SCAN": "3 Si at 2.34 to 2.35 Å and 1 Ga at 2.38 Å", "against": "the line of Si in the perfect crystal", "shift_eV": {"r²SCAN": -0.72, "HSE06": -0.74, "PBEsol": -0.65}, "agreement_between_methods": "The three methods agree on the sign. They span 0.09 eV, or 13% of their mean size.", "parts_in_r²SCAN_eV": {"initial_state": -0.69, "screening": -0.03}, "alignment_and_images_included_in_r²SCAN_eV": -0.22, "reference_sites_in_r²SCAN": [{"neighbours": "4 Si at 2.36 Å"}]}], "structure_in_r²SCAN": {"shape": "One Ga lies on a 4-fold site of Si, with 4 Si at 2.38 Å.", "largest_force_eV_per_Å": 0.02, "triplet_above_the_closed_shell_at_this_structure_and_k_point_eV": 1.04, "nearest_and_most_shifted_atoms": {"columns": "atom, x, y and z (Å from the defect's middle), and initial-state shift (eV; Si 2p) from its own site in the perfect crystal, or for one of the defect's own atoms from its reference", "rows": ["Ga1 0.000 0.000 0.000 –", "Si2 1.373 1.373 1.378 -0.69", "Si3 1.373 -1.378 -1.373 -0.69", "Si4 -1.378 1.373 -1.373 -0.69", "Si5 -1.376 -1.376 1.376 -0.68", "Si6 2.726 2.726 0.020 -0.33", "Si7 2.726 -0.019 -2.726 -0.33", "Si8 -0.020 2.726 -2.726 -0.33", "Si9 -0.018 -2.728 2.728 -0.33", "Si10 -2.728 -0.018 2.728 -0.33", "Si11 -2.728 -2.728 0.018 -0.33", "Si12 2.728 0.017 2.729 -0.33", "Si13 0.017 2.728 2.729 -0.33", "Si14 -2.729 0.017 -2.727 -0.33", "Si15 -2.729 2.728 -0.017 -0.33", "Si16 2.728 -2.729 -0.017 -0.33", "Si17 0.017 -2.729 -2.727 -0.33"]}, "primitive_cell_Å": ["0.0000 2.7221 -2.7221", "-2.7221 -2.7221 0.0000", "0.0000 2.7221 2.7221"], "supercell_matrix": [[-3, -6, -3], [-3, 0, 3], [-3, 0, -3]], "nearest_image_Å": 16.3}, "run_times": ["r²SCAN relaxation in VASP, with core levels and a triplet's single point (216 atoms): 1,546 s on 16 vCPUs (AMD EPYC).", "r²SCAN relaxation of the perfect cell in VASP, with core levels (216 atoms): 643 s on 16 vCPUs (AMD EPYC).", "r²SCAN single point in VASP, and its Bader charges in critic2 (216 atoms): 1,472 s on 16 vCPUs (AMD EPYC).", "r²SCAN single points without a core hole and with each, in VASP, from a semilocal warm-up, 2 runs (216 atoms): 592 to 660 s each on 16 vCPUs (AMD EPYC, Intel Xeon).", "HSE06 single point without a core hole, in VASP, from a semilocal warm-up, 2 runs (216 atoms): 1,165 to 1,440 s each on 16 vCPUs (AMD EPYC, Intel Xeon).", "HSE06 single point with a core hole, in VASP, from a semilocal warm-up, 2 runs (216 atoms): 1,392 to 1,992 s each on 16 vCPUs (AMD EPYC).", "PBEsol single points without a core hole and with each, in VASP, from a semilocal warm-up, 2 runs (216 atoms): 422 to 443 s each on 16 vCPUs (AMD EPYC).", "PBEsol single point without a core hole, in VASP, from a semilocal warm-up (216 atoms): 143 s on 16 vCPUs (Intel Xeon)."]}